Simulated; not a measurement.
{"formula": "Na2AgCdBr6", "space_group": "P1", "property": "magnetic ground state among collinear orders", "method": {"name": "r²SCAN+rVV10", "program": "dft", "known_error": "On insulators without a U in our tests, it told rightly whether a magnet has a net moment or is an antiferromagnet in 124 of 135, missed measured ordered moments by 0.4 μB on average, and gave an order to 9 of 22 that really have none. Its competing phases and elements may have used any of our builds. Put on one zero, their energies agreed within 0.13 meV per atom in nine of ten, but about one magnetic run in fifty ended in another state."}, "notes": ["The moments are spins alone, and a site's is that within a sphere whose radius is about 0.4 of its atom's shortest bond.", "A label such as Br1 counts that element's sites, in the structure's order."], "caution": "Some of these results are doubtful; see the notes after them.", "structure": {"cell": {"a": 7.021, "b": 7.063, "c": 7.459, "alpha": 62.04, "beta": 89.67, "gamma": 63.16}, "sites": [["Na", "1a", 0, 0, 0], ["Na", "1a", 0.4946, 0.0119, 0.5042], ["Ag", "1a", 0.1915, 0.6078, 0.5815], ["Cd", "1a", 0.6913, 0.6092, 0.0884], ["Br", "1a", 0.0833, 0.4897, 0.3256], ["Br", "1a", 0.2991, 0.7531, 0.8097], ["Br", "1a", 0.4135, 0.7697, 0.319], ["Br", "1a", 0.5818, 0.0849, 0.84], ["Br", "1a", 0.7948, 0.1418, 0.2985], ["Br", "1a", 0.9209, 0.5033, 0.7967]], "relaxed_in": "r²SCAN+rVV10", "starting_structure": "a calculated one from the Alexandria database"}, "values": {"magnetic_order": "antiferromagnetic", "kind_of_order_is_decided_in_this_method": true, "net_moment_μB_per_formula_unit": 0.0, "site_moments_μB": {"Ag": [0.29, -0.29], "Br1": [0.11, -0.11], "Br2": [0.11, -0.11], "Br3": [0.1, -0.1], "Br6": [0.1, -0.1]}, "list_of_orders": [{"order": "the ground state's order (spins opposed in none of the Ag–Ag pairs at 7.02 Å, all at 7.06 Å, all at 7.46 Å and none at 7.49 Å)", "energy_meV_per_magnetic_atom": -5.3}, {"order": "spins opposed in none of the Ag–Ag pairs at 7.02 Å, none at 7.06 Å, all at 7.46 Å and all at 7.49 Å", "energy_meV_per_magnetic_atom": -4.5}, {"order": "spins opposed in all of the Ag–Ag pairs at 7.02 Å, none at 7.06 Å, none at 7.46 Å and none at 7.49 Å", "energy_meV_per_magnetic_atom": -3.6}, {"order": "spins opposed in all of the Ag–Ag pairs at 7.02 Å, all at 7.06 Å, none at 7.46 Å and all at 7.49 Å", "energy_meV_per_magnetic_atom": -2.8}, {"order": "parallel spins", "energy_meV_per_magnetic_atom": 0}]}, "ground_state": {"method": "r²SCAN+rVV10", "program": "dft", "energy_above_hull_meV_per_atom": 57}, "notes_on_the_results": {"notes": ["By their coarse meshes of k-points, the list's energies can be several meV off.", "Spins are parallel out to 7.02 Å, and opposed in all of the Ag–Ag pairs at 7.06 Å and in all at 7.38 Å. The spins form alternating (011) layers, 5.9 Å apart.", "This is the lowest state found from nine collinear starts. The list's distances and energies, per Ag, are from rougher runs with fewer k-points, on the structure relaxed from parallel spins. With the full k-points, and relaxed only where that promised a gain, this state lies 5.5 meV per Ag below parallel spins. Relaxing this order promised next to no gain, so its structure is the one to which the parallel start relaxed. The list leaves out further states, from −0.5 up.", "In r²SCAN+rVV10, a gap as narrow as this crystal's is often half the real one, or less."]}}